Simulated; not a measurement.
{"formula": "LuCuSeS", "space_group": "P3m1", "property": "relaxed structure and formation energy", "method": {"name": "r²SCAN", "program": "dft", "known_error": "On compounds other than oxides and halides in our tests, it missed measured formation enthalpies by 0.06 eV per atom and volumes by 1.6% on average. Its competing phases and elements may have used any of our builds. Put on one zero, their energies agreed within 0.13 meV per atom in nine of ten, but about one magnetic run in fifty ended in another state."}, "notes": ["A learned potential took the relaxation's first steps, and DFT finished it. No distortion of lower symmetry was looked for, except any that an order of spins or orbitals brings, so the crystal may be unstable against one.", "The hull is built from a list of measured and predicted phases of these elements, in the same method. Most of those were relaxed by a learned potential and then loosely by DFT, which in a few left the potential's cell as it was.", "In our tests the cohesive energies of 22 transition metals missed by 0.4 eV per atom on average, and a compound carries its elements' errors in proportion.", "The formation energy is relative to hcp Lu (ferromagnetic in r²SCAN, unlike the real metal; the moments lower that metal by about 25 meV per Lu atom), fcc Cu, trigonal Se and orthorhombic S₈.", "Our list of phases has no other structure of this formula, so none was compared.", "r²SCAN puts Cu's and Ag's filled d levels too high, so such a compound's gap is typically 0.6 to 1.1 eV too narrow, and can close."], "values": {"formation_energy_eV_per_atom": -1.457, "energy_above_hull_meV_per_atom": 8, "cohesive_energy_eV_per_atom": 4.88, "band_gap_eV": 1.53, "gap_is_direct": false, "least_direct_gap_eV": 2.04, "density_g_per_cm3": 6.92, "volume_Å3_per_atom": 20.97, "magnetic_order": "none", "dimensions_of_bonding": 3, "is_polar": true, "nearest_neighbours_Å": {"Cu–S": 2.27, "Cu–Se": 2.44, "Lu–S": 2.64}, "neighbours": {"Lu": "3 S at 2.64 Å and 3 Se at 2.87 Å [LuS₃Se₃ octahedron, angles 87 to 97°]", "Cu": "1 S at 2.27 Å and 3 Se at 2.44 Å [CuSSe₃ tetrahedron]", "Se": "3 Cu at 2.44 Å and 3 Lu at 2.87 Å", "S": "1 Cu at 2.27 Å and 3 Lu at 2.64 Å"}, "shortest_distances_of_other_pairs_Å": {"Lu–Cu": 3.45, "Lu–Lu": 3.96, "Cu–Cu": 3.96}, "lowest_mixture_of_other_formulas": [{"formula": "Lu2S3", "space_group": "Fddd", "share_of_atoms": 0.417, "formation_energy_eV_per_atom": -2.325, "structure_is_by_analogy": true}, {"formula": "Cu3Se2", "space_group": "P-42_1m", "share_of_atoms": 0.312, "formation_energy_eV_per_atom": -0.191, "structure_is_from": "the Materials Project"}, {"formula": "Lu2Se3", "space_group": "Fddd", "share_of_atoms": 0.208, "formation_energy_eV_per_atom": -2.096, "structure_is_from": "the Materials Project"}, {"formula": "Cu", "share_of_atoms": 0.062}], "energy_above_that_mixture_meV_per_atom": 8}, "structure": {"cell": {"a": 3.961, "c": 6.172}, "sites": [["Lu", "1a", 0, 0, 0], ["Cu", "1b", "1/3", "2/3", 0.4179], ["Se", "1c", "2/3", "1/3", 0.2802], ["S", "1b", "1/3", "2/3", 0.7857]], "relaxed_in": "r²SCAN", "before_relaxation": {"source": "a calculated one, made by putting other elements into a structure from the Materials Project or the Crystallography Open Database and relaxing it with the learned potential PET-OMat", "space_group": "P3m1", "cell": {"a": 3.985, "c": 6.179}, "sites": [["Lu", "1a", 0, 0, 0], ["Cu", "1b", "1/3", "2/3", 0.4181], ["Se", "1c", "2/3", "1/3", 0.2795], ["S", "1b", "1/3", "2/3", 0.7867]]}}, "notes_on_the_results": {"notes": ["Through its 3 Se and 3 S, Lu shares edges with 6 Lu and 3 Cu, and corners with 6 Cu. Through its 3 Se and 1 S, Cu shares edges with 3 Lu, and corners with 6 Lu and 6 Cu (Cu–Se–Cu 109°).", "No moments survive from a start with parallel spins.", "The band gap is indirect, from Γ to L. The least direct gap lies at Γ."]}, "run_times": {"relaxation_and_ground_state": ["The learned potential PET-MAD, first guess at the structure, which DFT may not use (4 atoms): 9 s on 4 vCPUs (AMD EPYC).", "r²SCAN single point, 2 runs (4 atoms): 9 s (144 k-points, spin-polarised) and 9 s (450 k-points) on 4 vCPUs (Intel Xeon).", "r²SCAN relaxation (4 atoms, 144 k-points, 5 steps): 9 s on 4 vCPUs (Intel Xeon).", "r²SCAN single point with band energies, 3 runs (4 atoms, 144 k-points): from 6 s (bands at 21 k-points) to 20 s (bands at 100 k-points) on 4 vCPUs (Intel Xeon), summing to 32 s.", "Together these used 4.5 vCPU-minutes."]}}